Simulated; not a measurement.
{"material": "amorphous SiO₂/largely crystalline HfO₂ with an oxide layer of 75% Gd and 25% Ba", "family": "dipole layers between amorphous silica and largely crystalline hafnia", "design": {"dopant": "Ba", "codopant": "Gd", "share": 75}, "added_cations_1e14_per_cm2": {"Ba": 1.81, "Gd": 5.44}, "method": "Learned potentials made this structure. NEP89 quenched the two films, and PET-MAD relaxed them, and then, with every mass set to 25 u, melted the middle of the stack at 5000 K, held it at 3200 K for 4.5 ps, cooled it to 1400 K in 9 ps and then to 100 K, and relaxed it. r²SCAN in VASP at 420 eV (PAW, Γ point, dipole correction) then relaxed it for up to 12 steps, towards 0.12 eV/Å. Atoms tagged 0 stayed where the potentials put them, and those tagged 2 moved as one body. A threshold shift is the vacuum step of a blank, which is the same stack with a layer of HfO₂, less this stack's. The learned potential is poor for open 4f shells, so it melted Y in place of Gd, and only the DFT relaxation tells the two apart. There Gd is trivalent, with its 4f electrons held in the core, so their levels are left out of the gap. Our DFT code has no PAW file of Eu, Gd or Yb with 4f in the core, so VASP calculated these cells. The undoped ones are our DFT code's.", "check_against_measurements": "This method missed its check: for six elements, differences between mean shifts were 0.32 V off, where 0.25 was allowed and predicting no change gives 0.44. That supports a large change's direction, and not its size. The other quantities are unchecked. No measured shift was compared for Ba. Measured with Gd alone, in other stacks: about −0.35 V from a cap of unknown dose, though +0.11 V without the gate's silicon overlayer (Caraveo-Frescas et al., Applied Physics Letters, 2012).", "limits": "There is no silicon channel, gate metal or fixed charge, and the layer was put at the interface by hand. The potentials have no explicit long-range electrostatics. PET-MAD's energies favour large dipoles more than r²SCAN's do, so it probably exaggerates differences between layers. The slab's free faces can set its gap. The melt's height is fixed by an assumed volume for each oxide, which the added thickness mostly repeats.", "note": "This is one small glass. Its step scatters from glass to glass by 0.6 to 1.2 V, depending on the layer, so only the mean of many is a prediction. A state's shares are of its weight inside VASP's PAW spheres, and another division would give other shares.", "zero_of_the_shifts": "The blank only adds HfO₂ to HfO₂, which should shift nothing, yet its vacuum step lies 0.26 ± 0.05 V from that of the stack with no layer, for an unknown cause. So the zero of these shifts is unsure by about that much, and those from the blank were mostly more negative than the measured ones.", "threshold_shift_of_all_cells_V": {"mean": -0.857, "standard_error": 0.074, "cells": 128, "mean_from_the_stack_with_no_layer": -0.592}, "r2SCAN": {"vacuum_step_hafnia_less_silica_eV": -0.335, "slab_gap_eV": 4.232, "highest_filled_state_shares": {"O": 0.93, "Si": 0.0, "Hf": 0.02, "Gd": 0.04, "Ba": 0.01}, "lowest_empty_state_shares": {"O": 0.15, "Si": 0.0, "Hf": 0.85, "Gd": 0.0, "Ba": 0.0}, "threshold_shift_V": -1.592, "largest_force_left_eV_per_angstrom": 0.094, "dopants": {"Ba": {"effective_coordination_number": 4.74, "oxygen_bond_angstrom": 2.643, "share_of_its_oxygens_on_Si": 0.36, "share_of_its_oxygens_on_Hf": 0.64}, "Gd": {"effective_coordination_number": 5.11, "oxygen_bond_angstrom": 2.297, "share_of_its_oxygens_on_Si": 0.28, "share_of_its_oxygens_on_Hf": 0.72}}, "Si_O_Si_bridges": 44, "oxygens_on_one_Si": 8, "O_O_bonds": 0}, "structure_from_the_learned_potentials": {"cell_angstrom": [10.5, 10.5, 29.0], "elements": "O O O O Si O O Si Si Si O O Si O O O O Si Si O O O O O Si Si O Si O O O O O Si Si Si O Si Si Si Si O O O O O O Si O O O O O O O O O O Si Si Si O O Si O O Si O O O Si O O O O O Hf O O Hf O O O O Hf O O O O O O O Hf O Hf O Hf O O Hf O O Hf Hf Hf Hf O Hf Hf O O Hf O O Hf O O O O O O Hf Hf O Hf O O O O O Hf Hf Hf O O Hf O Hf O O Hf O O O O O Gd O Gd Gd Gd Ba O Gd O Gd Ba O O O O O O", "tags": "1011010000011000100100010110010101111111100011011001010111101110100100012111122221221221111122111222111211122112121221212111211212122222122112221111111111111111111", "positions_angstrom": [[2.78, 7.206, 9.673], [8.428, 9.501, 7.198], [1.26, 2.653, 9.377], [1.067, 9.604, 12.388], [6.46, 1.243, 5.722], [7.719, 7.359, 11.98], [7.334, 5.438, 5.439], [0.918, 10.482, 6.236], [5.293, 10.36, 7.967], [8.407, 6.592, 5.897], [3.147, 2.494, 5.805], [8.676, 4.679, 13.329], [6.682, 8.042, 11.012], [2.041, 4.934, 5.775], [6.105, 4.55, 7.689], [6.341, 0.931, 7.314], [5.097, 10.403, 9.548], [0.314, 2.493, 8.049], [7.405, 8.448, 7.894], [1.75, 10.101, 9.854], [0.814, 1.424, 6.959], [8.409, 8.034, 5.067], [5.873, 8.886, 7.505], [4.547, 5.186, 9.877], [0.693, 5.272, 6.643], [5.052, 10.406, 11.151], [5.31, 1.408, 11.712], [3.574, 0.929, 5.85], [9.287, 2.164, 8.442], [5.43, 2.849, 9.56], [3.861, 0.274, 7.326], [3.625, 9.897, 11.723], [2.281, 0.068, 5.338], [0.483, 9.531, 9.018], [0.624, 9.905, 13.952], [1.296, 5.487, 11.947], [6.104, 5.101, 13.966], [1.228, 6.79, 9.342], [9.065, 1.364, 9.851], [7.185, 4.041, 13.408], [2.099, 10.353, 11.411], [7.872, 6.982, 7.389], [10.147, 10.115, 5.288], [5.003, 0.852, 5.052], [6.243, 9.485, 11.73], [0.206, 8.026, 9.481], [0.218, 3.897, 7.308], [6.294, 2.413, 10.869], [2.05, 1.468, 11.62], [9.927, 5.966, 5.872], [1.153, 6.205, 7.871], [5.161, 7.369, 10.942], [7.592, 0.254, 5.062], [0.241, 0.959, 14.187], [3.555, 4.084, 7.816], [7.541, 1.496, 10.333], [2.945, 5.855, 11.854], [6.686, 3.61, 11.854], [1.004, 2.524, 10.982], [6.264, 4.364, 6.057], [3.881, 6.447, 10.608], [9.685, 10.397, 9.507], [0.716, 5.744, 10.455], [4.898, 4.13, 8.729], [9.958, 2.012, 11.078], [6.743, 2.852, 5.607], [3.355, 4.049, 6.19], [0.559, 6.07, 13.209], [0.94, 9.397, 7.44], [4.732, 4.597, 5.502], [8.635, 9.6, 5.589], [7.321, 8.36, 9.529], [4.542, 9.539, 22.133], [5.85, 4.343, 19.959], [2.945, 9.472, 18.096], [2.837, 4.309, 20.126], [5.58, 6.153, 15.814], [7.31, 0.792, 23.892], [2.013, 9.537, 21.926], [0.77, 2.539, 23.515], [7.31, 7.795, 23.904], [8.342, 6.031, 18.189], [7.31, 4.288, 23.899], [4.867, 4.293, 23.941], [4.603, 7.891, 18.581], [4.867, 7.787, 23.944], [4.546, 2.541, 22.128], [0.729, 7.941, 19.851], [7.94, 0.81, 20.241], [8.551, 9.173, 18.164], [0.385, 5.742, 18.621], [5.309, 4.128, 16.359], [6.015, 2.54, 23.521], [9.789, 9.538, 22.135], [9.491, 4.26, 17.998], [8.412, 4.318, 20.271], [4.265, 0.69, 18.239], [4.868, 0.792, 23.944], [7.261, 6.048, 21.943], [6.014, 9.539, 23.524], [0.214, 3.153, 19.026], [3.273, 7.817, 20.28], [7.16, 2.698, 19.815], [0.765, 6.04, 23.517], [1.709, 2.315, 19.797], [1.872, 9.598, 19.862], [0.691, 0.603, 19.914], [3.427, 7.789, 22.412], [6.01, 6.04, 23.524], [4.513, 0.947, 16.269], [7.949, 2.934, 17.983], [8.674, 7.791, 22.426], [5.658, 6.169, 18.047], [7.26, 9.541, 21.939], [7.033, 5.976, 19.768], [4.544, 6.041, 22.124], [10.122, 4.293, 23.946], [4.678, 8.083, 16.538], [2.064, 7.792, 23.89], [1.779, 3.059, 14.991], [9.79, 6.043, 22.131], [9.746, 7.482, 18.542], [7.335, 9.422, 19.778], [3.326, 0.703, 20.239], [3.43, 4.29, 22.409], [3.042, 6.428, 18.109], [5.659, 9.782, 18.679], [2.017, 2.542, 21.926], [6.034, 7.74, 20.03], [2.064, 4.286, 23.884], [1.943, 6.175, 19.774], [3.432, 0.79, 22.41], [8.678, 4.292, 22.424], [10.123, 0.791, 23.944], [9.793, 2.543, 22.132], [0.769, 9.537, 23.516], [5.565, 2.159, 18.616], [8.68, 0.791, 22.421], [2.063, 0.787, 23.88], [2.804, 2.214, 18.063], [9.374, 9.867, 16.392], [2.014, 6.046, 21.931], [10.121, 7.788, 23.948], [7.266, 2.545, 21.937], [8.522, 7.73, 20.303], [0.114, 0.681, 16.935], [1.95, 1.249, 16.019], [9.74, 4.122, 16.103], [8.82, 6.881, 13.737], [4.373, 4.219, 18.337], [10.237, 3.209, 14.291], [3.741, 3.996, 13.822], [9.839, 8.983, 14.4], [2.457, 7.732, 16.161], [7.667, 0.284, 15.975], [6.628, 2.23, 16.345], [5.858, 9.555, 14.731], [7.284, 2.704, 14.312], [1.206, 3.802, 11.988], [0.166, 8.127, 16.897], [7.152, 7.285, 15.156], [3.702, 6.252, 15.088], [1.937, 9.599, 14.918]]}, "structure_after_r2SCAN": {"cell_angstrom": [10.5, 10.5, 29.0], "elements": "O O O O Si O O Si Si Si O O Si O O O O Si Si O O O O O Si Si O Si O O O O O Si Si Si O Si Si Si Si O O O O O O Si O O O O O O O O O O Si Si Si O O Si O O Si O O O Si O O O O O Hf O O Hf O O O O Hf O O O O O O O Hf O Hf O Hf O O Hf O O Hf Hf Hf Hf O Hf Hf O O Hf O O Hf O O O O O O Hf Hf O Hf O O O O O Hf Hf Hf O O Hf O Hf O O Hf O O O O O Gd O Gd Gd Gd Ba O Gd O Gd Ba O O O O O O", "tags": "1011010000011000100100010110010101111111100011011001010111101110100100012111122221221221111122111222111211122112121221212111211212122222122112221111111111111111111", "positions_angstrom": [[2.834, 7.159, 9.671], [8.428, 9.501, 7.198], [1.292, 2.626, 9.349], [1.162, 9.344, 12.158], [6.46, 1.243, 5.722], [7.742, 7.274, 11.983], [7.334, 5.438, 5.439], [0.918, 10.482, 6.236], [5.293, 10.36, 7.967], [8.407, 6.592, 5.897], [3.147, 2.494, 5.805], [8.97, 4.384, 13.058], [6.746, 8.004, 11.008], [2.041, 4.934, 5.775], [6.105, 4.55, 7.689], [6.341, 0.931, 7.314], [5.129, 10.379, 9.546], [0.314, 2.493, 8.049], [7.405, 8.448, 7.894], [1.888, 10.053, 9.748], [0.814, 1.424, 6.959], [8.409, 8.034, 5.067], [5.873, 8.886, 7.505], [4.626, 5.176, 9.884], [0.693, 5.272, 6.643], [5.126, 10.371, 11.147], [5.365, 1.393, 11.661], [3.574, 0.929, 5.85], [9.287, 2.164, 8.442], [5.417, 2.798, 9.49], [3.861, 0.274, 7.326], [3.71, 9.856, 11.72], [2.281, 0.068, 5.338], [0.554, 9.495, 9.02], [0.767, 9.533, 13.75], [1.437, 5.402, 11.971], [6.465, 4.869, 13.826], [1.274, 6.752, 9.363], [9.103, 1.321, 9.832], [7.47, 3.783, 13.188], [2.186, 10.245, 11.32], [7.872, 6.982, 7.389], [10.147, 10.115, 5.288], [5.003, 0.852, 5.052], [6.335, 9.463, 11.707], [0.262, 7.998, 9.493], [0.218, 3.897, 7.308], [6.348, 2.334, 10.74], [2.061, 1.354, 11.565], [9.927, 5.966, 5.872], [1.153, 6.205, 7.871], [5.207, 7.371, 10.947], [7.592, 0.254, 5.062], [0.472, 0.604, 13.991], [3.555, 4.084, 7.816], [7.554, 1.356, 10.228], [3.063, 5.781, 11.852], [6.859, 3.532, 11.646], [1.054, 2.455, 10.947], [6.264, 4.364, 6.057], [3.946, 6.428, 10.618], [9.778, 10.383, 9.498], [0.799, 5.719, 10.504], [4.898, 4.13, 8.729], [9.986, 1.993, 11.061], [6.743, 2.852, 5.607], [3.355, 4.049, 6.19], [0.764, 5.972, 13.274], [0.94, 9.397, 7.44], [4.732, 4.597, 5.502], [8.635, 9.6, 5.589], [7.361, 8.346, 9.524], [4.717, 9.007, 21.842], [6.049, 3.819, 19.68], [3.138, 8.968, 17.841], [2.998, 3.802, 19.865], [5.788, 5.748, 15.643], [7.486, 0.261, 23.602], [2.188, 9.005, 21.636], [0.946, 2.007, 23.224], [7.485, 7.263, 23.613], [8.489, 5.511, 17.94], [7.485, 3.756, 23.608], [5.042, 3.761, 23.65], [4.755, 7.393, 18.338], [5.042, 7.255, 23.653], [4.721, 2.01, 21.837], [0.908, 7.455, 19.506], [8.102, 0.279, 19.96], [8.717, 8.674, 17.932], [0.525, 5.236, 18.4], [5.487, 3.69, 16.054], [6.191, 2.008, 23.23], [9.964, 9.007, 21.845], [9.658, 3.757, 17.819], [8.598, 3.788, 19.985], [4.458, 0.178, 17.982], [5.044, 0.26, 23.653], [7.437, 5.516, 21.652], [6.189, 9.007, 23.234], [0.432, 2.648, 18.764], [3.436, 7.294, 20.008], [7.339, 2.163, 19.541], [0.94, 5.508, 23.226], [1.907, 1.799, 19.537], [2.053, 9.09, 19.589], [0.893, 0.099, 19.648], [3.602, 7.258, 22.121], [6.185, 5.509, 23.234], [4.694, 0.467, 16.013], [8.145, 2.411, 17.733], [8.85, 7.259, 22.135], [5.817, 5.68, 17.809], [7.435, 9.009, 21.648], [7.196, 5.466, 19.512], [4.72, 5.51, 21.834], [10.298, 3.762, 23.655], [4.824, 7.59, 16.309], [2.239, 7.261, 23.6], [2.029, 2.688, 14.779], [9.966, 5.511, 21.84], [9.888, 6.96, 18.262], [7.494, 8.894, 19.518], [3.516, 0.185, 19.96], [3.606, 3.759, 22.118], [3.192, 5.919, 17.845], [5.829, 9.266, 18.429], [2.192, 2.01, 21.636], [6.196, 7.223, 19.772], [2.239, 3.755, 23.593], [2.1, 5.669, 19.5], [3.607, 0.258, 22.119], [8.853, 3.76, 22.133], [10.299, 0.259, 23.653], [9.968, 2.011, 21.841], [0.944, 9.005, 23.226], [5.758, 1.637, 18.347], [8.856, 0.259, 22.13], [2.239, 0.256, 23.59], [3.015, 1.712, 17.819], [9.521, 9.377, 16.19], [2.189, 5.514, 21.64], [10.296, 7.256, 23.657], [7.441, 2.014, 21.647], [8.687, 7.199, 20.025], [0.334, 0.122, 16.703], [2.17, 0.804, 15.772], [9.886, 3.704, 15.913], [8.937, 6.579, 13.671], [4.526, 3.696, 18.072], [10.451, 2.834, 14.098], [4.017, 3.577, 13.624], [9.947, 8.673, 14.178], [2.573, 7.195, 15.851], [7.859, -0.156, 15.708], [6.84, 1.797, 16.056], [6.004, 9.094, 14.558], [7.545, 2.395, 14.008], [1.343, 3.719, 11.937], [0.229, 7.57, 16.566], [7.37, 6.971, 15.173], [3.946, 5.791, 14.815], [2.092, 9.132, 14.646]]}, "run_times": ["melt and quench of 2 cells with the learned potential PET-MAD, 64 runs (163 atoms): 2,073 to 5,103 s each on 4 vCPUs (AMD EPYC, Intel Xeon).", "r²SCAN relaxation in VASP, 128 runs (163 atoms): 1,079 to 4,768 s each on 16 vCPUs (AMD EPYC, Intel Xeon).", "HSE06 single point in VASP, 4 runs (163 atoms): 1,829 to 2,457 s each on 16 vCPUs (AMD EPYC, Intel Xeon)."]}